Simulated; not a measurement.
{"formula": "InP", "space_group": "F-43m", "property": "sound speeds, the Debye temperature, and rough estimates of the thermal conductivity", "method": {"name": "Christoffel's equation for sound, starting from the crystal as relaxed in r²SCAN+D3", "program": "dft", "run_in": "r²SCAN+D3", "by_quantity": ["Debye temperature, longitudinal speed of sound, transverse speed of sound: r²SCAN+D3, from the elastic constants"], "in_general": "The elastic constants, from strained cells in the ground state's own method, give the speeds and the Debye temperature. Cahill's model gives the conductivity of a glass, and Slack's formula a rough one for the crystal, with no scattering calculated and the anharmonicity guessed from Poisson's ratio. In our test on 51 measured crystals, with r²SCAN's elastic constants, Slack's was typically off by a factor of 2.6, either way. The ground state's own program gives the stresses. Our own scripts fit the elastic constants to them, and apply the published formulas."}, "structure": {"cell": {"a": 5.881}, "sites": [["In", "4a", 0, 0, 0], ["P", "4c", 0.25, 0.25, 0.25]], "relaxed_in": "r²SCAN+D3", "starting_structure": "a measured one from the Crystallography Open Database"}, "values": {"longitudinal_sound_speed_of_a_polycrystal_in_km/s": 4.95, "shear_sound_speed_of_a_polycrystal_in_km/s": 2.69, "Debye_mean_of_the_sound_speeds_in_km/s": 2.97, "highest_sound_speed_in_any_direction_in_km/s": 5.28, "lowest_sound_speed_in_any_direction_in_km/s": 2.16, "acoustic_impedance_of_a_polycrystal_in_MRayl": 23.6, "Debye_temperature_from_the_elastic_constants_in_K": 301, "least_lattice_thermal_conductivity_at_300_K_by_Cahill's_model_in_W/(m_K)": 0.62, "lattice_thermal_conductivity_at_300_K_by_Slack's_formula_in_W/(m_K)": 13.0}, "notes_on_the_results": {"notes": ["Sound, from the elastic constants by the DFT code's r²SCAN+D3: in a polycrystal 4.95 km/s lengthwise and 2.69 in shear, from a bulk modulus of 70.8 GPa, a shear modulus of 34.4 GPa and a density of 4.76 g/cm³. Its acoustic impedance is 23.6 MRayl.", "The three waves' speeds in km/s are 4.59, 3.12 and 3.12 along a. Over all directions they range from 2.16 to 5.28.", "Debye temperature: 301 K, from a mean speed of 2.97 km/s, which is over the single crystal's directions and weights the slowest waves most.", "Cahill's model gives 0.62 W/(m K) at 300 K for the conductivity that its lattice would have as a glass, which is roughly the least that it could have.", "Slack's formula gives 13 W/(m K) at 300 K, for 2 atoms in the primitive cell and a Grüneisen parameter of 1.72, which is only guessed from Poisson's ratio, 0.29. No scattering of phonons was calculated."]}, "run_times": {"this_calculation": ["r²SCAN+D3 relaxation in a fixed cell for the elastic constants, 2 runs (2 atoms, 7×7×7 k-mesh, 3 steps): 7 s each on 4 vCPUs (Intel Xeon)."]}}